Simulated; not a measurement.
{"formula": "La2MnTiS6", "space_group": "P2_1/c", "property": "dielectric response", "method": {"name": "r²SCAN finite displacements for the vibrations and the Born charges, by forces and Berry phases, and HSE06 perturbation theory for the electronic permittivity, at 0 K, in its magnetic order and averaged over that order's domains", "program": "dft", "known_error": "In our tests of this method on magnetic insulators in which HSE06 gave a value, most of them with a U, the electronic permittivity was typically 5% from the measured one (12 crystals, whose mean errors reached 10%), and the static one typically 7% (15, many measured at room temperature, whose mean errors reached 21%)."}, "notes": ["Perturbation theory here doesn't take r²SCAN with spin, so the electronic permittivity is HSE06's, on the same structure.", "The indices and the reflectance, at normal incidence, hold well below the gap and above the vibrations, and the polarisability is by Clausius and Mossotti's relation. A single permittivity is a mean over directions, and the single index and the reflectance follow from the mean electronic permittivity. The principal indices are listed lowest first, and the birefringence is their spread.", "Tensors have x along a and y in the plane of a and b, and a Born tensor is that of the atom at its site's listed position, with a row for each direction of the field. An element's sites are numbered in the structure's order.", "The listed frequencies are harmonic, at Γ and transverse, with each degenerate set given once. Stability away from Γ wasn't calculated.", "The remaining notes are on the crystal's structure and ground state.", "r²SCAN can choose the wrong magnetic order, or give one to a crystal that really has none."], "caution": "Some of these results are doubtful; see the notes after them.", "structure": {"cell": {"a": 6.456, "b": 7.115, "c": 11.352, "beta": 124.31}, "sites": [["La", "4e", 0.2149, 0.0964, 0.7488], ["Mn", "2a", 0, 0, 0], ["Ti", "2d", 0.5, 0, 0.5], ["S", "4e", 0.1386, 0.1827, 0.4495], ["S", "4e", 0.2716, 0.6971, 0.448], ["S", "4e", 0.3586, 0.0215, 0.2532]], "relaxed_in": "r²SCAN", "starting_structure": "a calculated one from the Alexandria database"}, "values": {"static_permittivity": 48.7, "electronic_permittivity": 8.46, "ionic_permittivity": 40.3, "refractive_index": 2.91, "principal_refractive_indices": [2.84, 2.936, 2.948], "birefringence": 0.107, "reflectance_below_the_gap": 0.238, "electronic_polarisability_Å3_per_formula_unit": 36.7, "static_permittivity_tensor": [[44.0, 0, 4.3], [0, 71.6, 0], [4.3, 0, 30.6]], "electronic_permittivity_tensor": [[8.12, 0, 0.16], [0, 8.69, 0], [0.16, 0, 8.57]], "born_charges_e": [{"site": "La", "mean": 4.31, "tensor": [[4.3, 0.28, 0.28], [0.25, 4.46, 0.3], [-0.02, 0.59, 4.17]]}, {"site": "Mn", "mean": 3.04, "tensor": [[2.78, 0.33, -0.37], [-0.46, 3.29, 0.03], [0.49, 0.09, 3.05]]}, {"site": "Ti", "mean": 6.93, "tensor": [[6.4, 0.77, 0.36], [0.23, 7.26, -0.17], [-0.02, 0.16, 7.14]]}, {"site": "S1", "mean": -3.01, "tensor": [[-3.37, 0.67, -0.07], [0.68, -3.16, 0.16], [-0.18, 0.1, -2.51]]}, {"site": "S2", "mean": -3.17, "tensor": [[-2.77, -0.96, -0.6], [-0.88, -4.2, -0.57], [-0.52, -0.44, -2.55]]}, {"site": "S3", "mean": -3.11, "tensor": [[-2.74, 0.34, 0.39], [0.62, -2.37, 0.21], [0.48, 0.21, -4.21]]}], "infrared_active_frequencies_cm-1": [44, 71, 72, 81, 92, 95, 97, 107, 114, 120, 138, 151, 154, 172, 173, 187, 188, 191, 191, 196, 199, 216, 220, 243, 247, 263, 265, 272, 278, 285, 288, 306, 312], "permittivity_that_each_adds": [8.74, 0.27, 0.08, 0.38, 2.89, 2.42, 1.65, 0.35, 0.91, 6.74, 1.3, 2.67, 2.64, 0.54, 0.22, 0.55, 0.13, 1.39, 2.01, 0.07, 0.68, 0.61, 0.8, 0.28, 0.29, 0.17, 0.13, 0.13, 0.01, 0.1, 0.27, 0.82, 0.0], "other_optical_frequencies_cm-1": [74, 82, 90, 95, 108, 115, 157, 160, 177, 178, 192, 193, 207, 218, 233, 237, 240, 256, 264, 269, 284, 310, 337, 347], "highest_polar_longitudinal_frequency_cm-1": 392}, "ground_state": {"method": "r²SCAN", "program": "dft", "energy_above_hull_meV_per_atom": 0, "magnetic_order": "antiferromagnetic"}, "notes_on_the_results": {"notes": ["Of the 40.3 that the ions add to the mean permittivity, 8.74 comes from the vibration at 44 cm⁻¹ (kinetic energy 46% La, 27% Ti, 14% S and 13% Mn) and 6.74 from that at 120 cm⁻¹ (57% S and 27% La). The polar vibrations' mean frequency, weighted by what each adds and taken over inverse squares, is 79 cm⁻¹.", "The lowest optical vibration's kinetic energy is 46% La, 27% Ti, 14% S and 13% Mn, and the highest one's 100% S.", "Where the gap without exact exchange is narrow or closed, as it is here, HSE06's electronic permittivity can be far off.", "The structure's symmetry forbids piezoelectricity.", "For comparison, the crystal was relaxed again and calculated wholly in PBEsol, with a U of 3.9 eV on Mn. Its volume there is 3.1% smaller. Its gap on the k-mesh is then 0.95 eV. That gives a mean electronic permittivity of 11.60 and a static one of 46.3, with the lowest vibration at 47 cm⁻¹. That relaxation, and any run in PBEsol with phonons or Berry phases, count in this record's times, but not in its values.", "The remaining notes are on the crystal's structure and ground state.", "Without a U, the gap in r²SCAN of a compound with moments on an open d shell can be several times too narrow."]}, "run_times": {"this_property": ["r²SCAN finite-difference Γ-point phonons with their ground state (40 atoms, 30 k-points, spin-polarised): 2.4 h on 16 vCPUs (Intel Xeon).", "r²SCAN single point with Berry-phase polarisation, 61 runs (40 atoms, 96 k-points, spin-polarised): 2.5 to 7.9 min each on 16 vCPUs, summing to 5.7 h.", "HSE06 single point (40 atoms, 12 k-points, spin-polarised): 3.5 min on 16 vCPUs (Intel Xeon).", "HSE06 DFPT permittivity and Born charges with their ground state (40 atoms, 12 k-points, further k-points of its own for the field's response, spin-polarised): 86 min on 32 vCPUs (Intel Xeon).", "PBEsol+U single point, 3 runs (40 atoms, spin-polarised): from 16 s (12 k-points) to 46 s (64 k-points) on 16 vCPUs (AMD EPYC), summing to 1.8 min.", "PBEsol+U relaxation (40 atoms, 24 k-points, spin-polarised, 5 steps): 39 s on 16 vCPUs (AMD EPYC).", "PBEsol+U single point with band energies, 2 runs (40 atoms, 48 k-points, spin-polarised): 81 s (bands at 45 k-points) and 3.0 min (bands at 105 k-points) on 16 vCPUs (AMD EPYC).", "PBEsol+U DFPT Γ-point phonons, permittivity and Born charges with their ground state (40 atoms, 30 k-points, further k-points of its own for the field's response, spin-polarised): 65 min on 16 vCPUs (Intel Xeon).", "Together these used 196 vCPU-hours."]}}